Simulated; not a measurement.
{"title": "Next cycle's ligand exchange, on α-cristobalite SiO₂(101) with 4.9 single silanols per nm²: first HfCl₄ binds at O–H and loses Cl as HCl; then H₂O replaces the grafted group's Cl with OH, releasing HCl (three times); and in this step ZnEt₂ binds at the grafted group's O–H and loses Et as C₂H₆", "sort": "next cycle's ligand exchange", "process": "Steps of this sort occur in a precursor's half-cycle of atomic layer deposition. These molecules and this surface are one of many combinations that were calculated for comparison, and need not be a working process.", "equation": "Hf–O–H* + ZnEt₂ → Hf–O–ZnEt* + C₂H₆", "notation": "A star marks what is bound to the surface. The atoms before a grafted atom count the surface's hydrogens that its ligands have taken, and it may be bonded to more. Et is ethyl.", "surface": "α-cristobalite SiO₂(101) with 4.9 single silanols per nm², carrying the product of O–H* + HfCl₄ → O–HfCl₃* + HCl, and then of O–HfCl₃* + H₂O → O–HfCl₂(OH)* + HCl, and then of O–HfCl₂(OH)* + H₂O → O–HfCl(OH)₂* + HCl, and then of O–HfCl(OH)₂* + H₂O → O–Hf(OH)₃* + HCl. Its Hf atom is bonded to one O and one OH of the face's own", "molecules": ["HfCl₄, hafnium tetrachloride", "H₂O, water", "ZnEt₂, diethylzinc (DEZ)", "C₂H₆, ethane"], "series": [{"series": "on α-cristobalite SiO₂(101) with 4.9 single silanols per nm², at a grafted M–OH: ZnEt₂ binds at O–H and loses Et as C₂H₆", "what_changes": "the hydroxide or amide that is grafted beneath", "here": "Hf(OH)₃"}], "method": {"slab": "The slab was cut from the bulk crystal, with two sheets of tetrahedra. Its lowest layers are held at the bulk's places, and their cut bonds are capped with H. Its top was annealed with the learned potential PET-MAD-S 1.6, and r²SCAN+rVV10 then chose among several forms. The cell has r²SCAN+rVV10's own lattice constants. For this record DFT relaxed all but the 40 held atoms of the slab's 118 (HfSi₃₂H₁₈O₆₇), in a periodic cell of 12.86 by 12.86 Å at 99° (1.63 nm²) that is 27.5 Å high.", "dft": "Plane-wave PAW DFT in our DFT code, with a cutoff of 540 eV (around which the plane waves fade out), the Γ point alone, Gaussian smearing of 0.01 eV and a dipole correction. Each gas is one molecule in a box, at the same cutoff. Structures were converged on r²SCAN+rVV10's own forces, to 0.03 eV/Å unless a doubt says otherwise, by our optimiser, in which a learned potential only chooses the next point. Each energy is then a single point with a search for lower electronic states, magnetic ones included. The values in HSE06-D3(BJ), rev-vdW-DF2, RPBE and ωB97M-V are such single points on r²SCAN+rVV10's structures, and not those methods' own minima or saddles. RPBE has no dispersion term, so can put a state that dispersion binds, as it does a large adsorbed molecule, far too high.", "search": "Paths were searched with the potential PET-MAD (PET-MAD-S 1.6, learned from r²SCAN without spin), with D3(BJ) added. From 8 choices of reacting atoms it relaxed 288 poses with the bonds half made, tried to climb from 34 of them to saddles, and drove the bonds from 20 other starts, and found 46 paths, repeats included. The choices were of these sorts: at an OH bonded to one Hf, with that group's own hydrogen; at an OH bonded to one Hf, with the proton of a neighbour, an OH bonded to one Hf. A second learned potential made 192 further searches for saddles and relaxed 200 poses of the adsorbed gas. The path that is given began as the second potential's proposal. 8 of the lowest paths were then tried in DFT. The record gives one that runs downhill from the gas if there is one, and otherwise the lowest, preferring those without side reactions. Each saddle has a negative curvature in DFT, and was followed down on both sides. A lower path, or another reaction altogether, may exist. Any barrier between the gas and the path's start wasn't searched for in DFT.", "zero_point_terms": "They are harmonic, from the vibrations of 18 atoms at and around the reacting bonds, with all the others held. Each is for r²SCAN+rVV10's own states, and needn't suit a method whose value is between others.", "warnings": "The optimiser's points go through the program's interface for dynamics, which can warn of a trajectory's energy whenever the search jumps to an unrelated structure. A real change of electronic state at a given structure shows against its single point, and is then listed as a doubt."}, "known_errors": ["This sort of step missed our check against measurements. Against 4 measured apparent activation energies, of silanes with silica's OH and of water with Al–CH₃, with zero-point terms added, r²SCAN+rVV10 was off by 0.27 eV on average (31% of their mean size), and too low in 2. On the same structures the error was 0.26 eV (30%) in HSE06-D3(BJ), 0.28 eV (33%) in rev-vdW-DF2, 0.48 eV (56%) in RPBE. Of 5 differences over 0.3 eV between those cases, r²SCAN+rVV10 had the right sign in 3, and was off by 0.45 eV (55%) on average. One reference was measured in supercritical CO₂, and one is our slope through two measured rates. No barrier of a metal precursor, or on a nitride, was checked. As a rough test of energies, one molecule's ligand exchanges in r²SCAN+rVV10 released this share of a whole cycle's measured heat, which includes the film's condensation: 72% for Al₂O₃.", "In 97 random steps of this kind, searched with one potential, a second search with twice the tries found a path more than 0.1 eV lower, or one with no barrier, in 16, where barriers averaged 0.9 eV. Three slower ones hadn't ended, and neither search can find a mechanism that wasn't among its routes.", "On our structures, mostly of non-metals, VASP's single points repeated 133 of r²SCAN+rVV10's barriers to 0.008 eV on average (1% of their mean size), and 159 reaction energies to 0.012 eV (1%). A finer k-mesh moved such values by under 0.01 eV on average (under 1%), and by 0.17 eV at most.", "Energies are electronic ones, extrapolated to no smearing, with no zero-point, thermal or entropy terms and no spin–orbit coupling. They hold for this slab and coverage, and the slab's size wasn't varied for this case."], "reacting_bonds": {"site_and_mechanism": "at an OH bonded to one Hf, with that group's own hydrogen", "bonds_to_form": ["H113–C128", "Zn119–O111"], "bonds_to_break": ["O111–H113", "Zn119–C128"]}, "outcome": "One saddle was found on the path.", "values": [{"quantity": "barrier", "definition": "The energy of the saddle less that of the adsorbed complex. The path itself starts 0.27 eV above the latter, and no barrier between those two was calculated.", "eV": {"r²SCAN+rVV10": 0.78, "HSE06-D3(BJ)": 0.9, "rev-vdW-DF2": 0.76, "RPBE": 0.49, "ωB97M-V": 1.04}, "agreement": "The slab's 4 methods with dispersion span 0.28 eV, or 36% of r²SCAN+rVV10's value.", "zero_point_term_to_add_eV": {"r²SCAN+rVV10": -0.12}}, {"quantity": "saddle's energy from the gas", "definition": "The energy of the saddle less that of the reactants apart. It's negative where the saddle lies below the gas's level.", "eV": {"r²SCAN+rVV10": -0.01, "HSE06-D3(BJ)": 0.13, "rev-vdW-DF2": 0.2, "RPBE": 1.02, "ωB97M-V": 0.25}, "agreement": "The slab's 4 methods with dispersion lie on both sides of zero, and span 0.26 eV.", "zero_point_term_to_add_eV": {"r²SCAN+rVV10": -0.08}}, {"quantity": "reverse barrier", "definition": "The energy of the saddle less that of the path's end.", "eV": {"r²SCAN+rVV10": 1.63, "HSE06-D3(BJ)": 1.69, "rev-vdW-DF2": 1.61, "RPBE": 1.69, "ωB97M-V": 1.81}, "agreement": "The slab's 4 methods with dispersion span 0.20 eV, or 12% of r²SCAN+rVV10's value.", "zero_point_term_to_add_eV": {"r²SCAN+rVV10": -0.16}}, {"quantity": "largest rise", "definition": "Each method's own largest rise from one state to a later one, between the reactants and the products, among the states that it calculated. In r²SCAN+rVV10 it's from the adsorbed complex to the saddle.", "eV": {"r²SCAN+rVV10": 0.78, "HSE06-D3(BJ)": 0.9, "rev-vdW-DF2": 0.76, "RPBE": 1.02, "ωB97M-V": 1.04}, "agreement": "The slab's 4 methods with dispersion span 0.28 eV, or 36% of r²SCAN+rVV10's value.", "zero_point_term_to_add_eV": {"r²SCAN+rVV10": -0.12}}, {"quantity": "adsorption energy", "definition": "The energy of the adsorbed complex less that of the reactants apart. It's negative where the gas binds, before it reacts. Only places near the reacting sites were searched.", "eV": {"r²SCAN+rVV10": -0.78, "HSE06-D3(BJ)": -0.76, "rev-vdW-DF2": -0.56, "RPBE": 0.53, "ωB97M-V": -0.79}, "agreement": "The slab's 4 methods with dispersion agree on the sign, and span 0.23 eV, or 29% of r²SCAN+rVV10's value. RPBE, without dispersion, has the opposite sign to r²SCAN+rVV10.", "zero_point_term_to_add_eV": {"r²SCAN+rVV10": 0.04}}, {"quantity": "reaction energy", "definition": "The energy of the products apart less that of the reactants apart. It's negative where the step releases energy. The surface after was relaxed from this path's end, and may not be in its lowest form.", "eV": {"r²SCAN+rVV10": -1.34, "HSE06-D3(BJ)": -1.26, "rev-vdW-DF2": -1.19, "RPBE": -0.98, "ωB97M-V": -1.26}, "agreement": "The slab's 4 methods with dispersion agree on the sign, and span 0.15 eV, or 11% of r²SCAN+rVV10's value. RPBE, without dispersion, has the same sign as r²SCAN+rVV10.", "zero_point_term_to_add_eV": {"r²SCAN+rVV10": 0.03}}, {"quantity": "reaction energy to the lowest product found", "definition": "The same equation's energy, to the lowest product of a separate search over sites and conformers, which a learned potential proposed and DFT relaxed. No path to that product was calculated. This case's series take this value. Its route or site, before it relaxed: at an OH on Hf, with the proton of a neighbour, an OH bonded to one Hf and one Si, with the protons on and beside the graft free to move. In it O104 is bonded to Si81, Zn119 and Hf110; O105 is bonded to H115 and Si82; O111 is bonded to H113, Zn119 and Hf110; H113 is bonded to O111; O114 is bonded to H116 and Hf110; H115 is bonded to O105; H116 is bonded to O114; O117 is bonded to H118 and Hf110; H118 is bonded to O117; Zn119 is bonded to C128, O111 and O104.", "eV": {"HSE06-D3(BJ)": -2.01, "rev-vdW-DF2": -1.8, "RPBE": -1.09, "ωB97M-V": -2.1}}, {"quantity": "reaction energy before anything leaves", "definition": "The energy of the path's end less that of the reactants apart.", "eV": {"r²SCAN+rVV10": -1.64, "HSE06-D3(BJ)": -1.55, "rev-vdW-DF2": -1.41, "RPBE": -0.67, "ωB97M-V": -1.55}, "agreement": "The slab's 4 methods with dispersion agree on the sign, and span 0.23 eV, or 14% of r²SCAN+rVV10's value. RPBE, without dispersion, has the same sign as r²SCAN+rVV10.", "zero_point_term_to_add_eV": {"r²SCAN+rVV10": 0.07}}, {"quantity": "desorption energy of what leaves", "definition": "The energy of the products apart less that of the path's end. It includes the surface's relaxation afterwards, and no barrier to it was searched for.", "eV": {"r²SCAN+rVV10": 0.3, "HSE06-D3(BJ)": 0.29, "rev-vdW-DF2": 0.22, "RPBE": -0.31, "ωB97M-V": 0.3}, "agreement": "The slab's 4 methods with dispersion agree on the sign, and span 0.08 eV, or 27% of r²SCAN+rVV10's value. RPBE, without dispersion, has the opposite sign to r²SCAN+rVV10.", "zero_point_term_to_add_eV": {"r²SCAN+rVV10": -0.04}}], "rate_constants": {"about": "log₁₀ of rates in s⁻¹ over one saddle at one site, by harmonic transition-state theory. Each takes its method's energies, and r²SCAN+rVV10's quantum vibrations of the atoms that the zero-point terms cover, with those under 50 cm⁻¹ raised to that. The spread is that of the methods with dispersion. It isn't the whole error, since tunnelling, other paths, anharmonic motion and the other atoms' entropy are left out. None is given where a barrier is too low for the theory, or from a molecule that the method binds by under 3kT. They haven't been checked against measurements, and aren't rates of growth or etching.", "tables": [{"of": "From the gas over the saddle. It's for a free site and an ideal gas at 1 Torr, and holds while adsorbed molecules mostly desorb again. None is given where they would mostly fill the site.", "rates": [{"celsius": 100, "log10_per_second": {"r²SCAN+rVV10": 1.1, "HSE06-D3(BJ)": -0.7, "rev-vdW-DF2": -1.6, "RPBE": -12.7, "ωB97M-V": -2.4}, "spread_in_decades": 3.5}, {"celsius": 200, "log10_per_second": {"r²SCAN+rVV10": 1.0, "HSE06-D3(BJ)": -0.5, "rev-vdW-DF2": -1.1, "RPBE": -9.9, "ωB97M-V": -1.7}, "spread_in_decades": 2.7}, {"celsius": 300, "log10_per_second": {"r²SCAN+rVV10": 1.0, "HSE06-D3(BJ)": -0.3, "rev-vdW-DF2": -0.8, "RPBE": -8.1, "ωB97M-V": -1.3}, "spread_in_decades": 2.3}, {"celsius": 400, "log10_per_second": {"r²SCAN+rVV10": 0.9, "HSE06-D3(BJ)": -0.1, "rev-vdW-DF2": -0.6, "RPBE": -6.7, "ωB97M-V": -1.0}, "spread_in_decades": 1.9}]}, {"of": "From the adsorbed complex over the saddle. The molecule can desorb instead, so this doesn't rank gases by how readily they react.", "rates": [{"celsius": 100, "log10_per_second": {"r²SCAN+rVV10": 4.1, "HSE06-D3(BJ)": 2.5, "rev-vdW-DF2": 4.4, "RPBE": null, "ωB97M-V": 0.6}, "spread_in_decades": 3.8}, {"celsius": 200, "log10_per_second": {"r²SCAN+rVV10": 6.0, "HSE06-D3(BJ)": 4.8, "rev-vdW-DF2": 6.2, "RPBE": null, "ωB97M-V": 3.2}, "spread_in_decades": 3.0}, {"celsius": 300, "log10_per_second": {"r²SCAN+rVV10": 7.3, "HSE06-D3(BJ)": 6.3, "rev-vdW-DF2": 7.5, "RPBE": null, "ωB97M-V": 5.0}, "spread_in_decades": 2.5}, {"celsius": 400, "log10_per_second": {"r²SCAN+rVV10": 8.2, "HSE06-D3(BJ)": 7.3, "rev-vdW-DF2": 8.3, "RPBE": null, "ωB97M-V": 6.2}, "spread_in_decades": 2.1}]}, {"of": "Backwards from the path's end over the saddle. The molecule can desorb instead, so this doesn't rank gases by how readily they react.", "rates": [{"celsius": 100, "log10_per_second": {"r²SCAN+rVV10": -8.0, "HSE06-D3(BJ)": -8.7, "rev-vdW-DF2": -7.7, "RPBE": null, "ωB97M-V": -10.3}, "spread_in_decades": 2.6}, {"celsius": 200, "log10_per_second": {"r²SCAN+rVV10": -3.8, "HSE06-D3(BJ)": -4.3, "rev-vdW-DF2": -3.5, "RPBE": null, "ωB97M-V": -5.6}, "spread_in_decades": 2.1}, {"celsius": 300, "log10_per_second": {"r²SCAN+rVV10": -1.0, "HSE06-D3(BJ)": -1.4, "rev-vdW-DF2": -0.8, "RPBE": null, "ωB97M-V": -2.5}, "spread_in_decades": 1.7}, {"celsius": 400, "log10_per_second": {"r²SCAN+rVV10": 1.0, "HSE06-D3(BJ)": 0.6, "rev-vdW-DF2": 1.1, "RPBE": null, "ωB97M-V": -0.3}, "spread_in_decades": 1.4}]}]}, "notes": ["In the search for the lowest product the protons around the graft could move. So its bridging O usually keeps an H, with a neighbouring group having lost one instead, and the graft can gain a further bond to the surface. The equation shows neither."], "states": {"about": "All of these are r²SCAN+rVV10's, unless a key names another method. An atom's number is its place in the cell, and a bonded neighbour is any atom within about 1.3 times the sum of the covalent radii, which at a saddle can be a mere contact. Energies count from the surface before the step, with any arriving gas far away. An imaginary wavenumber is from DFT's curvature along a direction that the optimiser's model gave, so its size is a lower limit. Stiff vibrations are the harmonic ones above 1300 cm⁻¹, of the atoms around the reacting bonds alone. A slab's gap and edges are those of the whole thin slab at its k-points, surface states and underside included, so they aren't the material's own. Where a molecule has no bound empty level, its LUMO is a state of its box. The dipole is the whole cell's, and is positive where its positive end is on top.", "in_order": [{"state": "the surface before the step", "is": "a minimum", "lengths_Å": {"O111–H113": 0.96}, "stiff_vibrations_per_cm": [3837], "bonded_neighbours_Å": {"O111": "H113 0.96, Hf110 2.03", "H113": "O111 0.96"}, "bader_charges_e": {"O111": -1.27, "H113": 0.59}, "gap_eV": {"r²SCAN+rVV10": 6.48, "HSE06-D3(BJ)": 7.47}, "band_edges_from_the_vacuum_eV": {"r²SCAN+rVV10": {"highest_filled": -7.73, "lowest_empty": -1.25}, "HSE06-D3(BJ)": {"highest_filled": -8.62, "lowest_empty": -1.15}}, "dipole_e_Å": 0.34}, {"state": "the arriving gas", "is": "a molecule of ZnC₄H₁₀", "lengths_Å": {"Zn119–C128": 1.93}, "bonded_neighbours_Å": {"Zn119": "C128 1.93, C121 1.93", "C128": "H132 1.10, H133 1.10, C127 1.53, Zn119 1.93"}, "bader_charges_e": {"Zn119": 0.78, "C128": -0.31}, "homo_lumo_gap_eV": {"r²SCAN+rVV10": 5.15, "HSE06-D3(BJ)": 5.59}}, {"state": "the adsorbed complex", "is": "a minimum off the path, the lowest that was found with the gas whole, which may lie at another site", "energy_eV": -0.78, "lengths_Å": {"Zn119–C128": 1.95, "Zn119–O117": 2.67, "Zn119–Hf110": 3.76}, "bonded_neighbours_Å": {"Hf110": "O98 1.95, O117 1.95, O114 1.97, O111 2.01, O104 2.37", "O117": "H118 0.96, Hf110 1.95", "Zn119": "C121 1.93, C128 1.95", "C128": "H133 1.10, H132 1.10, C127 1.54, Zn119 1.95"}, "bader_charges_e": {"Hf110": 2.71, "O117": -1.26, "Zn119": 0.83, "C128": -0.31, "sum over the atoms from the gas": 0.01}, "gap_eV": {"r²SCAN+rVV10": 4.04, "HSE06-D3(BJ)": 4.65}, "dipole_e_Å": 0.34}, {"state": "the path's start", "is": "a minimum", "energy_eV": -0.52, "lengths_Å": {"H113–C128": 2.23, "Zn119–O111": 2.76, "O111–H113": 0.97, "Zn119–C128": 1.96}}, {"state": "the saddle", "is": "a saddle", "energy_eV": -0.01, "lengths_Å": {"H113–C128": 1.42, "Zn119–O111": 2.48, "O111–H113": 1.25}, "angles_deg": {"O111–H113–C128": 176, "Zn119–C128–H113": 59, "H113–O111–Zn119": 46, "C128–Zn119–O111": 71}, "imaginary_wavenumber_per_cm": 1176, "bonded_neighbours_Å": {"O111": "H113 1.25, Hf110 1.95", "H113": "O111 1.25, Zn119 1.84"}, "bader_charges_e": {"O111": -1.27, "H113": 0.42, "Zn119": 0.96, "C128": -0.38}, "gap_eV": {"r²SCAN+rVV10": 4.62, "HSE06-D3(BJ)": 5.29}, "dipole_e_Å": 0.3, "other_bonds_since_the_reactants": "O117–Zn119 formed"}, {"state": "the path's end", "is": "a minimum", "energy_eV": -1.64, "lengths_Å": {"H113–C128": 1.1, "Zn119–O111": 1.85, "O111–H113": 2.82, "Zn119–C128": 3.08}, "bonded_neighbours_Å": {"O111": "Zn119 1.85, Hf110 1.97", "H113": "C128 1.10", "Zn119": "O111 1.85, C121 1.92", "C128": "H132 1.09, H133 1.09, H113 1.10, C127 1.52"}, "bader_charges_e": {"O111": -1.29, "H113": -0.03, "Zn119": 1.01, "C128": 0.03}, "gap_eV": {"r²SCAN+rVV10": 4.99, "HSE06-D3(BJ)": 5.65}, "dipole_e_Å": 0.31}, {"state": "the surface after the step", "is": "a minimum", "lengths_Å": {"Zn119–O111": 1.84}, "bonded_neighbours_Å": {"O111": "Zn119 1.84, Hf110 1.97", "Zn119": "O111 1.84, O117 2.31, C121 1.91"}, "bader_charges_e": {"O111": -1.29, "Zn119": 1.0}, "gap_eV": {"r²SCAN+rVV10": 5.06, "HSE06-D3(BJ)": 5.7}, "band_edges_from_the_vacuum_eV": {"r²SCAN+rVV10": {"highest_filled": -6.4, "lowest_empty": -1.34}, "HSE06-D3(BJ)": {"highest_filled": -6.95, "lowest_empty": -1.25}}, "dipole_e_Å": 0.35, "other_bonds_since_the_reactants": "O117–Zn119 formed"}, {"state": "the leaving gas", "is": "a molecule of C₂H₆", "lengths_Å": {"H113–C128": 1.09}, "bonded_neighbours_Å": {"H113": "C128 1.09", "C128": "H113 1.09, H132 1.09, H133 1.09, C127 1.52"}, "bader_charges_e": {"H113": -0.02, "C128": 0.06}, "homo_lumo_gap_eV": {"r²SCAN+rVV10": 8.37, "HSE06-D3(BJ)": 8.77}}]}, "structures": {"about": "Positions in Å of the reacting groups and the atoms that hold them, with the vacuum along +z. The slab is periodic in its plane, so two bonded atoms may be printed a cell apart. The minima and saddles are r²SCAN+rVV10's.", "the path's start": "Hf110 2.71 11.33 15.24; O111 3.58 9.50 15.20; H113 2.99 8.78 15.50; O117 1.66 10.85 16.81; Zn119 2.93 8.88 17.81; C120 4.85 11.07 17.86; C121 4.15 10.06 18.76; H122 5.54 11.72 18.40; H123 5.42 10.59 17.06; H124 4.12 11.76 17.39; H125 3.60 10.58 19.55; H126 4.90 9.46 19.28; C127 2.63 6.30 16.32; C128 1.87 7.50 16.92; H129 3.21 5.78 17.08; H130 1.95 5.57 15.87; H131 3.33 6.60 15.54; H132 1.22 7.95 16.16; H133 1.16 7.13 17.68", "the saddle": "Hf110 2.73 11.27 15.21; O111 3.60 9.53 15.32; H113 2.82 8.65 15.75; O117 1.70 10.71 16.85; Zn119 2.71 8.94 17.56; C120 4.50 10.68 18.95; C121 3.69 9.40 19.17; H122 5.07 10.97 19.84; H123 5.23 10.56 18.13; H124 3.86 11.53 18.69; H125 2.99 9.53 20.00; H126 4.35 8.58 19.45; C127 2.62 6.31 15.85; C128 1.91 7.63 16.14; H129 3.18 5.95 16.71; H130 1.92 5.53 15.55; H131 3.34 6.43 15.03; H132 1.27 7.93 15.31; H133 1.17 7.48 16.95", "the path's end": "Hf110 2.81 11.32 15.28; O111 3.92 9.71 15.49; H113 1.91 7.74 15.44; O117 1.99 10.75 17.01; Zn119 3.53 9.02 17.16; C120 4.42 8.96 19.93; C121 3.62 8.18 18.88; H122 4.41 8.46 20.90; H123 5.47 9.07 19.63; H124 4.02 9.97 20.08; H125 2.58 8.05 19.22; H126 4.02 7.17 18.76; C127 2.79 5.75 15.49; C128 1.78 6.79 15.97; H129 3.82 6.08 15.65; H130 2.65 4.80 16.01; H131 2.67 5.56 14.42; H132 0.75 6.46 15.78; H133 1.87 6.97 17.04"}, "run_times": ["search for the lowest product with the learned potential PET-MAD and D3(BJ), 5 runs (117 to 133 atoms): 284 to 749 s each on 16 vCPUs (AMD EPYC, Intel Xeon).", "first guesses at the step's saddles with the learned potential PET-MAD and D3(BJ), 5 runs (117 to 133 atoms): 249 to 491 s each on 16 vCPUs (AMD EPYC, Intel Xeon).", "relaxations with a learned potential, and not DFT, 6 runs (115 to 133 atoms): 28 to 66 s each on one shared H100.", "checks of the proposed structures with the learned potential PET-MAD and D3(BJ), 6 runs (117 to 133 atoms): 30 to 389 s each on 8 vCPUs (AMD EPYC, Intel Xeon).", "r²SCAN+rVV10 relaxation in our DFT code, with the learned potential PET-MAD choosing the steps, 32 runs (112 to 133 atoms): 25 to 169 s each on 16 vCPUs (AMD EPYC, Intel Xeon).", "r²SCAN+rVV10 single point in our DFT code, with a search for lower electronic states, 35 runs (112 to 133 atoms): 40 to 184 s each on 16 vCPUs (AMD EPYC, Intel Xeon).", "r²SCAN+rVV10 relaxation of a molecule in our DFT code, with the learned potential PET-MAD choosing the steps, 5 runs (3 to 15 atoms): 12 to 40 s each on 8 vCPUs (AMD EPYC).", "r²SCAN+rVV10 single point of a molecule in our DFT code, with a search for lower electronic states, 5 runs (3 to 15 atoms): 15 to 37 s each on 8 vCPUs (AMD EPYC).", "search for the step's paths with the learned potential PET-MAD and D3(BJ) (133 atoms): 7,680 s on 16 vCPUs (AMD EPYC).", "searches for saddles and their ends with a learned potential, and not DFT, 3 runs (133 atoms): 53 to 206 s each on one shared H100.", "turning groups about their bonds, with no energies: 3 s on 4 vCPUs (AMD EPYC).", "r²SCAN+rVV10 search for saddles and their ends in our DFT code, with the learned potential PET-MAD choosing the steps (133 atoms): 1,918 s on 16 vCPUs (AMD EPYC).", "relaxations with the learned potential PET-MAD and D3(BJ), 2 runs (125 atoms): 92 to 191 s each on 16 vCPUs (AMD EPYC, Intel Xeon).", "rev-vdW-DF2 single point in our DFT code, with a search for lower electronic states, 2 runs (118 to 125 atoms): 50 to 55 s each on 16 vCPUs (AMD EPYC).", "RPBE single point in our DFT code, with a search for lower electronic states, 2 runs (118 to 125 atoms): 33 to 35 s each on 16 vCPUs (AMD EPYC).", "HSE06-D3(BJ) single point in our DFT code, with a search for lower electronic states (125 atoms): 20 s on one H100.", "ωB97M-V single point in our DFT code, with a search for lower electronic states (125 atoms): 29 s on one H100.", "rev-vdW-DF2 single point of a molecule in our DFT code, with a search for lower electronic states, 2 runs (8 to 15 atoms): 12 to 21 s each on 8 vCPUs (AMD EPYC).", "RPBE single point of a molecule in our DFT code, with a search for lower electronic states, 2 runs (8 to 15 atoms): 7 to 12 s each on 8 vCPUs (AMD EPYC).", "HSE06-D3(BJ) single point of a molecule in our DFT code, with a search for lower electronic states, 2 runs (8 to 15 atoms): 20 to 31 s each on 8 vCPUs (AMD EPYC).", "ωB97M-V single point of a molecule in our DFT code, with a search for lower electronic states, 2 runs (8 to 15 atoms): 33 to 85 s each on 8 vCPUs (AMD EPYC).", "HSE06-D3(BJ) single point in our DFT code, with a search for lower electronic states (118 atoms): 17 s on one H200.", "ωB97M-V single point in our DFT code, with a search for lower electronic states (118 atoms): 29 s on one H200.", "rev-vdW-DF2 single points on 4 structures in our DFT code, with a search for lower electronic states (133 atoms): 368 s on 16 vCPUs (AMD EPYC).", "RPBE single points on 4 structures in our DFT code, with a search for lower electronic states (133 atoms): 222 s on 16 vCPUs (AMD EPYC).", "HSE06-D3(BJ) single points on 4 structures in our DFT code, with a search for lower electronic states (133 atoms): 79 s on one H200.", "ωB97M-V single points on 4 structures in our DFT code, with a search for lower electronic states (133 atoms): 134 s on one H200.", "r²SCAN+rVV10 force constants by finite differences in our DFT code, 5 runs (118 to 133 atoms): 254 to 2,340 s each on 16 vCPUs (AMD EPYC, Intel Xeon).", "r²SCAN+rVV10 force constants by finite differences in our DFT code, 2 runs (8 to 15 atoms): 101 to 469 s each on 8 vCPUs (AMD EPYC)."]}